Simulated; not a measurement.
{"formula": "Sr2BiInO6", "space_group": "P2_1/c", "property": "dielectric response", "method": {"name": "r²SCAN perturbation theory, at 0 K", "program": "dft", "known_error": "In our tests of r²SCAN on salts of Pb or Bi, without spin–orbit coupling, the static permittivity was typically 17% from the measured one and up to 68% (12 crystals), and no electronic permittivity under 10 was compared with a measurement."}, "notes": ["The indices and the reflectance, at normal incidence, hold well below the gap and above the vibrations, and the polarisability is by Clausius and Mossotti's relation. A single permittivity is a mean over directions, and the single index and the reflectance follow from the mean electronic permittivity. The principal indices are listed lowest first, and the birefringence is their spread.", "Tensors have x along a and y in the plane of a and b, and a Born tensor is that of the atom at its site's listed position, with a row for each direction of the field. An element's sites are numbered in the structure's order.", "The listed frequencies are harmonic, at Γ and transverse, with each degenerate set given once. Stability away from Γ wasn't calculated.", "The remaining notes are on the crystal's structure and ground state.", "The gap of an oxide of Zn, Cd, In or tetravalent Sn in r²SCAN is often half the real one."], "caution": "Some of these results are doubtful; see the notes after them.", "values": {"static_permittivity": 17.1, "electronic_permittivity": 4.8, "ionic_permittivity": 12.3, "refractive_index": 2.19, "principal_refractive_indices": [2.184, 2.194, 2.194], "birefringence": 0.011, "reflectance_below_the_gap": 0.139, "electronic_polarisability_Å3_per_formula_unit": 19.0, "static_permittivity_tensor": [[15.8, 0, 0], [0, 16.4, 0], [0, 0, 19.1]], "electronic_permittivity_tensor": [[4.79, 0, 0.02], [0, 4.81, 0], [0.02, 0, 4.79]], "born_charges_e": [{"site": "Sr", "mean": 2.48, "tensor": [[2.53, -0.14, 0.07], [-0.25, 2.49, 0], [-0.04, -0.08, 2.43]]}, {"site": "Bi", "mean": 4.62, "tensor": [[4.6, -0.38, 0.66], [0.42, 4.64, 0.02], [-0.55, 0.13, 4.62]]}, {"site": "In", "mean": 3.84, "tensor": [[3.81, -0.35, -0.57], [0.38, 3.89, -0.01], [0.51, -0.16, 3.82]]}, {"site": "O1", "mean": -2.24, "tensor": [[-1.94, -0.03, 0.04], [-0.15, -1.72, -0.04], [0.13, -0.04, -3.06]]}, {"site": "O2", "mean": -2.23, "tensor": [[-2.33, 0.65, -0.09], [0.61, -2.58, 0.18], [-0.02, 0.13, -1.79]]}, {"site": "O3", "mean": -2.24, "tensor": [[-2.46, -0.59, -0.07], [-0.67, -2.46, 0.02], [-0.04, 0.07, -1.81]]}], "infrared_active_frequencies_cm-1": [80, 93, 104, 108, 118, 121, 126, 141, 148, 170, 185, 191, 193, 204, 204, 218, 219, 226, 236, 257, 293, 310, 319, 326, 352, 357, 414, 548, 549, 557, 561, 562, 567], "permittivity_that_each_adds": [0.05, 0.46, 0.3, 0.22, 0.02, 0.05, 1.59, 0.72, 0.39, 0.41, 0.02, 1.28, 1.15, 0.36, 0.1, 0.08, 0.2, 0.16, 0.01, 1.7, 0.15, 0.0, 0.84, 1.01, 0.01, 0.02, 0.07, 0.0, 0.36, 0.0, 0.0, 0.31, 0.26], "other_optical_frequencies_cm-1": [109, 116, 117, 127, 140, 151, 152, 179, 182, 221, 257, 282, 292, 322, 359, 376, 379, 407, 455, 456, 456, 611, 650, 652], "highest_polar_longitudinal_frequency_cm-1": 638}, "structure": {"cell": {"a": 5.822, "b": 5.909, "c": 10.103, "beta": 125.15}, "sites": [["Sr", "4e", 0.2604, 0.0422, 0.7506], ["Bi", "2a", 0, 0, 0], ["In", "2d", 0.5, 0, 0.5], ["O", "4e", 0.1608, 0.0275, 0.2467], ["O", "4e", 0.249, 0.7119, 0.0464], ["O", "4e", 0.334, 0.2047, 0.0443]], "relaxed_in": "r²SCAN", "starting_structure": "a calculated one from the Alexandria database"}, "ground_state": {"method": "r²SCAN", "program": "dft", "energy_above_hull_meV_per_atom": 0, "magnetic_order": "none"}, "notes_on_the_results": {"notes": ["The k-mesh may be coarse for the vibrations. It wasn't refined further, since a small error in their forces would change the static permittivity by under 4%.", "Of the 12.3 that the ions add to the mean permittivity, 1.70 comes from the vibration at 257 cm⁻¹ (kinetic energy 69% O and 24% Bi), 1.59 from that at 126 cm⁻¹ (59% Sr, 17% Bi and 17% O) and 1.28 from that at 191 cm⁻¹ (56% In, 31% O and 12% Bi). The lowest vibration that adds 0.1 or more is at 93 cm⁻¹ (59% Bi, 20% Sr and 15% O), and adds 0.46. The polar vibrations' mean frequency, weighted by what each adds and taken over inverse squares, is 173 cm⁻¹.", "The lowest optical vibration's kinetic energy is 41% Bi, 34% Sr and 16% O, and the highest one's 100% O.", "The structure's symmetry forbids piezoelectricity.", "The remaining notes are on the crystal's structure and ground state.", "Learned potentials relaxed some other structures of this formula and put them higher, and DFT didn't calculate them, so one may still be lower."]}, "run_times": {"this_property": ["r²SCAN DFPT Γ-point phonons, permittivity and Born charges with their ground state (20 atoms, 60 k-points, further k-points of its own for the field's response): 2.0 min on 16 vCPUs (Intel Xeon)."]}}